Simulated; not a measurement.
{"film": "amorphous In–Zn oxide (In:Zn = 1:3)", "defect": "an added water molecule", "series": "Water molecules in amorphous In–Zn oxide (In:Zn = 1:3), from site to site", "method": "Plane-wave PAW DFT in our DFT code, at the one k-point (¼, ¼, ¼) and at the film's own fixed lattice. r²SCAN found the structures, with the middle of a smooth cutoff at 330 eV in the searches and then at 540 eV. HSE06, DD-PBE0 and HISS are single points at those structures, at 510 eV. DD-PBE0 has 1/ε∞ = 0.252 of exact exchange, by the film's calculated ε∞, and HISS is a double range-separated hybrid. An even number of electrons was relaxed without spin, and then tested for a lower magnetic state in r²SCAN, but not in the hybrids. \"HSE06, relaxed\" is no single point, but has each structure converged again in HSE06. At each charge DFT relaxed starting structures about the site. Where a first round of those gave a form of the wanted sort, with an even number of electrons, a learned potential proposed more. The lowest form of that sort was taken, which needn't be the lowest in the cell. Where hops were searched, it then settled, step by step, into any lower minimum that it reaches with its charge kept, either over less than 0.2 eV or, if that minimum is no hop away, by a way no higher than its lowest hop. The film wasn't annealed about it. Only the neutral molecule was searched, whole or split into two hydroxyls. For those, each H in turn was also tried on every O within 6 Å of the chosen one, so they needn't be neighbours. The first starts lay within about 3.5 Å of the chosen O, and were followed wherever they relaxed to. No dispersion correction was added, which would lower a molecule's energy in the film. Its turning and rattling are treated as harmonic vibrations, which is crude in a wide void. A formation energy counts from the free molecule at rest. The edges are from a 2×2×2 mesh through Γ. Electrons that spread over more than a quarter of the atoms are the band's, and give no value. Atoms' charges and spins, lengths and harmonic wavenumbers are r²SCAN's, the last with all but the defect's own atoms held. A free energy adds the ideal gases, those atoms' modes and an O₂'s spin states, less the chosen O's three modes for each O of the film that those atoms include or replace, and no other change in the film's vibrations or edges. To see whether the glass itself had relaxed, each of r²SCAN's forms was undone and relaxed, which can miss a gain. A form one hop away wasn't, and may include one. It's the end of a hop that was recorded, and others may end lower. In, Ga and Zn count as bonded to O, F or N within 2.65, 2.35 and 2.5 Å, and to Cl within 0.35 more. Two anions are bonded within 2.1 Å, or 2.3 with Cl. A metal's count of O leaves out an added O₂. Its bond to O is broken or made if it passes that length by 0.15 Å on both sides. Coordinates are in Å from the middle of the defect's anions, or from the O that has most of a lone hole, as are a form's distances to the chosen site and to other forms. The film's change leaves out any atom that is added or taken out, with its bonds.", "film's_making": "The film is modelled by 7 cubic, periodic and stoichiometric cells of 153 atoms, with no surface and no hydrogen of their own. A learned potential cooled each from a melt, at 30 K/ps from 1,900 to 700 K, at no pressure. Most compositions were cooled more slowly, but those like this one then tend to crystallise. 3 more of this film's cells were dropped for beginning to crystallise. r²SCAN relaxed the cells to zero pressure, though a cube keeps a shear stress of about 1 GPa, and aged them: it put a vacancy (neutral, and +2) or a proton at each O, or a hydride beside each metal atom, relaxed, undid that and relaxed again, and kept any form that was over 0.04 eV lower with no O–O or metal–metal bond. A wider search can still find lower ones. A sputtered or ALD film isn't made so, and its structure may differ.", "known_errors": "At 30 sites of ten such defects in three compositions, r²SCAN's search was repeated with up to twice the starts and other random shakes. Of their 55 forms, 51 kept their energy within 0.05 eV. The other four differed by 0.3 to 0.5 eV (20 to 35% of r²SCAN's mean gap), two each way, so a search can miss a lower form. In cells four times as large, relaxed again in r²SCAN at the lower cutoff and with no new search, 55 formation energies moved by 0.13 eV, and 39 levels by 0.12 (root mean squares; both about 9% of that gap). Those of charged added O, of two holes and of two trapped electrons moved by up to 0.5. At the same structures, 16 r²SCAN levels differed in VASP by 0.04 eV, and 47 formation energies by 0.08 (root mean squares; 3 and 6% of that gap).", "lab_check": "No energy or level of this defect in an amorphous film was compared with a measurement, so those and their trends with composition are unchecked. In crystals, the enthalpies of making Zn(OH)₂, GaOOH and In(OH)₃ from their metals' oxides and water vapour were compared with measured ones, at 298 K and with r²SCAN's harmonic modes. HSE06's were 20% off (0.14 eV for each H₂O; a root mean square), within our bar of 0.2 eV, DD-PBE0's 19%, HISS's 18% and r²SCAN's 6%. HSE06's changes between metals were off by 97% of the measured changes (0.2 eV), which misses our bar of 50%, mostly as it binds GaOOH's water too weakly. The other hybrids' were about as far off, and r²SCAN's by 25%.", "cell": {"atoms": "In18 Zn54 O81", "side_Å": 12.27, "film's_density_g/cm³": 6.03}, "site": "cell 2, site 117, an O that was chosen beside its cell's widest void", "cell's_gap_eV": {"r²SCAN": 0.87, "HSE06": 1.97, "DD-PBE0": 2.68, "HISS": 2.86, "HSE06, relaxed": 2.02}, "charges": [{"charge": "0", "starting_structures": "158", "it_is": "two hydroxyls", "its_anions": [{"atom": "O", "its_metals_(and_how_many_O_each_has)": "Zn at 1.95 Å (4 O), In at 2.12 Å (6 O)", "Bader_charge_e": -1.29}, {"atom": "O", "its_metals_(and_how_many_O_each_has)": "Zn at 1.94 Å (4 O), Zn at 2.03 Å (5 O), In at 2.24 Å (6 O)", "Bader_charge_e": -1.31}], "hydrogen": [{"nearest_O_Å": 1.032, "next_O_Å": 1.44, "between_those_O_Å": 2.46, "nearest_O's_metals": "Zn at 1.94 Å (4 O), Zn at 2.03 Å (5 O), In at 2.24 Å (6 O)", "other_H_Å": 4.405, "Bader_charge_e": 0.64}, {"nearest_O_Å": 0.992, "next_O_Å": 1.74, "between_those_O_Å": 2.73, "nearest_O's_metals": "Zn at 1.95 Å (4 O), In at 2.12 Å (6 O)", "other_H_Å": 4.405, "Bader_charge_e": 0.61}], "from_the_chosen_site_Å": 2.6, "film's_change": {"furthest_move": "O by 0.78 Å", "move_over_0.5_Å": "2 O and 1 Zn", "bonds_broken": "3 Zn–O", "bonds_made": "1 Zn–O"}, "atoms_within_3.5_Å_xyz": "O 0.86 -0.70 0.10; Zn -1.03 -1.20 0.01; H 1.13 0.28 1.13; Zn 1.38 0.00 -1.66; O -1.10 -0.93 -1.92; O 1.10 0.93 1.92; Zn -0.52 1.90 1.49; O 1.12 1.93 -1.26; O -1.82 1.88 0.07; Zn -0.73 2.11 -1.57; O -1.91 -1.34 1.72; In 1.41 -2.31 1.23; H -0.66 -1.70 -2.37; O -0.36 -3.17 -0.06", "its_own_atoms'_wavenumbers_cm⁻¹": [3173, 2425, 1220, 1135, 1111, 885, 526, 500, 440, 332, 323, 179], "formation_energy_eV": {"r²SCAN": -0.79, "HSE06": -0.53, "DD-PBE0": -0.56, "HISS": -0.83, "HSE06, relaxed": -0.53}, "to_add_for_a_free_energy_eV": {"against": "0.01 bar of H₂O", "100 °C": 0.84}}], "note_on_the_runs": "A run of rough relaxations has up to four, with the time of all and the steps of the longest.", "run_times": ["rough r²SCAN relaxations of a search, in our DFT code, 41 runs (153 to 156 atoms): 279 to 1,707 s each on 4 vCPUs (AMD EPYC, Intel Xeon).", "relaxations with a learned potential, and not DFT (156 atoms): 6 s on one shared H100.", "r²SCAN relaxation and single point, in our DFT code (156 atoms): 409 s on 8 vCPUs (Intel Xeon).", "single points in HSE06, DD-PBE0, HISS, with the search for lower states, in our DFT code (156 atoms): 44 s on one H100.", "HSE06 relaxation and single point, in our DFT code (156 atoms): 20 s on one H100.", "r²SCAN force constants by finite differences, in our DFT code, 2 runs (153 to 156 atoms): 326 to 550 s each on 8 vCPUs (AMD EPYC, Intel Xeon).", "the molecule H₂O in each method, with its modes, in our DFT code (3 atoms): 567 s on 8 vCPUs (Intel Xeon).", "rough r²SCAN relaxations of a search, in our DFT code (153 atoms): 42 s on 8 vCPUs (AMD EPYC).", "r²SCAN relaxation and single point, in our DFT code (153 atoms): 11 s on one H200.", "single points in HSE06, DD-PBE0, HISS, with the search for lower states, in our DFT code (153 atoms): 33 s on one H200.", "HSE06 relaxation and single point, in our DFT code (153 atoms): 19 s on one H200.", "single points in r²SCAN, HSE06, DD-PBE0, HISS, with the search for lower states, in our DFT code (153 atoms): 89 s on one H200.", "single points in HSE06, with the search for lower states, in our DFT code (153 atoms): 28 s on one H200."]}